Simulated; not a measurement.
{"formula": "HgPuH2Cl8", "space_group": "P-1", "property": "orbital make-up of the electronic states", "method": {"name": "r²SCAN+rVV10, with Löwdin's projections of the states", "program": "our DFT code", "known_error": "In our tests on 61 crystals, our DFT code and VASP agreed within 0.05 eV on a centre and 1 point on a share nine times in ten, but another choice of orbitals often changes a share by 10 to 60% of itself, and typically moves a centre by 0.1 eV, or by 0.3 for an early metal's d and 0.7 for a metal's p."}, "notes": ["Our DFT code projects the states on free atoms' orbitals, made orthogonal by Löwdin's method, and our own script averages over energy, so counts and shares are approximate.", "A shell's centre is the mean energy of the middle 80% of its filled states, over all its element's atoms, and its marks are the means around their 10% and 90% points. Its count includes its share of the bonds, so a formally empty shell has one too.", "In reality the 5f states of Pu are much changed by spin–orbit coupling and by correlation, which are left out, so their figures are only a rough guide.", "The shares of the highest filled and the lowest empty state are means over any states that are degenerate with them. Those within 0.3 eV can differ, since a flatter band nearby can outweigh that state.", "The rest of the states lies in shells that aren't named, such as most elements' outer s, or in no orbital, as between the atoms. Most metals' empty p shells aren't projected on, so their neighbours' counts and shares take in part of that weight.", "The d shell of Pu is wide enough to take in part of the neighbours' states, so its weight in the filled states can be too high.", "These states are calculated without spin–orbit coupling, which would split Hg 5d.", "The remaining notes are on the crystal's structure and ground state.", "A partly filled 5f shell has several states in r²SCAN, and a calculation can end in one that is up to 0.1 eV per atom above the lowest, with another gap and another ranking of the magnetic orders.", "r²SCAN puts the filled 5f levels of plutonium too high and the empty ones too low, so the real gap may be much wider than r²SCAN's, as it was by 1.5 to 2 eV in our tests of three dioxides.", "r²SCAN+rVV10 can choose the wrong magnetic order, or give one to a crystal that really has none."], "caution": "The crystal's structure or ground state is in some doubt; see the notes after the results.", "structure": {"cell": {"a": 6.11, "b": 6.464, "c": 7.617, "alpha": 90.03, "beta": 90.21, "gamma": 87.82}, "sites": [["Hg", "1a", 0, 0, 0], ["Pu", "1b", 0, 0, 0.5], ["H", "2i", 0.2655, 0.3427, 0.1896], ["Cl", "2i", 0.2411, 0.8231, 0.2518], ["Cl", "2i", 0.245, 0.8345, 0.7539], ["Cl", "2i", 0.246, 0.3103, 0.471], ["Cl", "2i", 0.2666, 0.3426, 0.0166]], "relaxed_in": "r²SCAN+rVV10", "starting_structure": "a calculated one from the Alexandria database"}, "values": {"filled_shells": {"Hg 5d": {"electrons_per_atom": 10.0, "centre_eV": -5.52, "lower_mark_eV": -5.9, "upper_mark_eV": -3.6}, "Pu 6d": {"electrons_per_atom": 2.2, "centre_eV": null, "lower_mark_eV": null, "upper_mark_eV": -1.8}, "Pu 5f": {"electrons_per_atom": 4.9, "centre_eV": -1.09, "lower_mark_eV": -2.1, "upper_mark_eV": -0.1}, "H 1s": {"electrons_per_atom": 0.4, "centre_eV": -5.48, "lower_mark_eV": -6.0, "upper_mark_eV": -4.9}, "Cl 3p": {"electrons_per_atom": 5.3, "centre_eV": -1.89, "lower_mark_eV": -4.2, "upper_mark_eV": -0.7}}, "shares_within_0.3_eV_of_the_valence_band_top_percent": {"Cl 3p": 48, "Pu 5f": 48, "Hg 5d": 2, "the rest": 1}, "shares_within_0.3_eV_of_the_conduction_band_bottom_percent": {"Pu 5f": 89, "Cl 3p": 9, "the rest": 1}, "shares_of_the_highest_filled_state_percent": {"Cl 3p": 67, "Pu 5f": 28, "Hg 5d": 3, "the rest": 1}, "shares_of_the_lowest_empty_state_percent": {"Pu 5f": 91, "Cl 3p": 7, "the rest": 2}, "other_spins_edge_below_the_valence_band_top_eV": 0.3, "other_spins_edge_above_the_conduction_band_bottom_eV": 1.05, "top_and_bottom_have_opposite_spins": false}, "ground_state": {"method": "r²SCAN+rVV10", "program": "our DFT code", "energy_above_hull_meV_per_atom": 44, "magnetic_order": "ferromagnetic", "kind_of_order_is_decided_in_this_method": false}, "notes_on_the_results": {"notes": ["Part of Pu 6d lies far down, among the s bands, which pull its lower mark down to −14.3 eV, and can pull its centre too, which comes out at −5.36 eV, so neither is given as a value.", "Energies are from the valence-band top, and states are counted down to −12 eV, or −17 for Hg 5d, Pu 6d and Cl 3p. A shell may have gaps between its marks, so its centre is a mean and needn't be a level. Weight in a distant band can pull a mark far out, and the centre too.", "The remaining notes are on the crystal's structure and ground state.", "The ground state's moments on plutonium are the spins alone, without the orbital moments that spin–orbit coupling brings. The real moments on plutonium, and their order, may be quite different, or they may vanish.", "The magnetic order is undecided, since the lowest states are too close to rank with confidence."]}, "run_times": {"this_property": ["Our DFT code, r²SCAN+rVV10 single point with density of states (12 atoms, 4×4×4 k-mesh, 648-point k-mesh for the density of states, spin-polarised): 2.0 min on 16 vCPUs (Intel Xeon)."]}}